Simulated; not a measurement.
{"formula": "Rb3Ce2MgS6", "space_group": "C2/m", "property": "orbital make-up of the electronic states", "method": {"name": "r²SCAN+rVV10, with Löwdin's projections of the states", "program": "our DFT code", "known_error": "In our tests on 61 crystals, our DFT code and VASP agreed within 0.05 eV on a centre and 1 point on a share nine times in ten, but another choice of orbitals often changes a share by 10 to 60% of itself, and typically moves a centre by 0.1 eV, or by 0.3 for an early metal's d and 0.7 for a metal's p."}, "notes": ["Our DFT code projects the states on free atoms' orbitals, made orthogonal by Löwdin's method, and our own script averages over energy, so counts and shares are approximate.", "A shell's centre is the mean energy of the middle 80% of its filled states, over all its element's atoms, and its marks are the means around their 10% and 90% points. Its count includes its share of the bonds, so a formally empty shell has one too.", "Energies are from the Fermi level, and states are counted down to −12 eV, or −17 for Rb 4p, Ce 5d and S 3p. A shell may have gaps between its marks, so its centre is a mean and needn't be a level. Weight in a distant band can pull a mark far out, and the centre too.", "Densities of states are of both spins, and are converged to about 5%, except beside narrow peaks and in dips. Those at the Fermi level are averaged over about 0.1 eV, so beside a steep edge they take in its tail.", "The empty d shell of Rb isn't projected on, though those of Ca, Sr and Ba are. So the other atoms' figures take in part of that weight, and can read up to about a fifth higher than they would beside one of those three.", "Most metals' empty p shells aren't projected on, so their neighbours' counts and shares take in part of that weight.", "The d shell of Ce is wide enough to take in part of the neighbours' states, so its weight in the filled states and at the Fermi level can be too high.", "These states are calculated without spin–orbit coupling, which would split Ce 4f and Rb 4p.", "The remaining notes are on the crystal's structure and ground state.", "r²SCAN leaves the 4f electron of trivalent Ce at the Fermi level, which can make an insulator a metal. A partly filled 4f shell has several states in r²SCAN, and a calculation can end in one that is up to 0.1 eV per atom above the lowest.", "r²SCAN+rVV10 can give a metal moments that are too large, or that the real one lacks, and can choose the wrong order."], "caution": "The crystal's structure or ground state is in some doubt; see the notes after the results.", "structure": {"cell": {"a": 7.065, "b": 12.243, "c": 7.937, "beta": 107.26}, "sites": [["Rb", "2a", 0, 0, 0], ["Rb", "4g", 0, 0.3344, 0], ["Ce", "4h", 0, 0.1668, 0.5], ["Mg", "2d", 0, 0.5, 0.5], ["S", "4i", 0.2373, 0, 0.6912], ["S", "8j", 0.2274, 0.3369, 0.6925]], "relaxed_in": "r²SCAN+rVV10", "starting_structure": "a calculated one from the Alexandria database"}, "values": {"filled_shells": {"Rb 4p": {"electrons_per_atom": 6.0, "centre_eV": -11.25, "lower_mark_eV": -11.9, "upper_mark_eV": -10.9}, "Ce 5d": {"electrons_per_atom": 2.0, "centre_eV": null, "lower_mark_eV": null, "upper_mark_eV": -2.1}, "Ce 4f": {"electrons_per_atom": 1.1, "centre_eV": -0.91, "lower_mark_eV": -2.2, "upper_mark_eV": 0.0}, "S 3p": {"electrons_per_atom": 4.9, "centre_eV": -2.36, "lower_mark_eV": -3.5, "upper_mark_eV": -1.6}}, "states_at_the_fermi_level_per_eV_per_atom": 0.88, "mean_states_per_eV_per_atom_in_ranges_from_the_fermi_level": {"−1.5 to 0 eV": 0.13, "−0.3 to 0 eV": 0.28, "0 to 0.3 eV": 0.28, "0 to 1.5 eV": 1.34}, "shares_at_the_fermi_level_percent": {"Ce 4f": 99}, "states_at_the_fermi_level_per_eV_per_atom_of_its_element": {"Ce 5d": 0.006, "Ce 4f": 5.24, "S 3p": 0.003}}, "ground_state": {"method": "r²SCAN+rVV10", "program": "our DFT code", "energy_above_hull_meV_per_atom": 13, "magnetic_order": "ferromagnetic", "kind_of_order_is_decided_in_this_method": false}, "notes_on_the_results": {"notes": ["Part of Ce 5d lies far down, among the s bands, which pull its lower mark down to −12.2 eV, and can pull its centre too, which comes out at −4.02 eV, so neither is given as a value.", "Within 1.5 eV of the Fermi level the density of states, per eV and atom and averaged over about 0.1 eV, is highest (5.07) at +1.20 eV. It stays above half of that from +1.07 to +1.33 eV. Unaveraged, it is under 0.002, as in a gap or a very light band, from about −1.32 to −0.07 eV.", "The remaining notes are on the crystal's structure and ground state.", "The magnetic order is undecided, since the lowest states are too close to rank with confidence.", "The magnetic order is in doubt, since the runs that ranked the orders may have filled the orbitals differently.", "The ground state's Fermi level lies less than 0.1 eV above a gap of about 1.3 eV, with 1 electron between them for every 12 atoms, and less than 0.1 eV below a gap of about 0.6 eV, with 1 hole between them for every 12 atoms."]}, "run_times": {"this_property": ["Our DFT code, r²SCAN+rVV10 single point with density of states (12 atoms, 180 k-points, 1,089-point k-mesh for the density of states, spin-polarised): 2.8 min on 16 vCPUs (Intel Xeon)."]}}